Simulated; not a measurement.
{"formula": "CaBi2PtO6", "space_group": "R3", "property": "band gap", "method": {"name": "HSE06, without phonons or spin–orbit coupling, but for the values that name the coupling", "program": "dft", "known_error": "We have no test on such crystals, and in our tests on nine compounds of Pd, Pt or Ir without moments, none an oxide, fluoride or chloride, HSE06 missed the measured gap by 0.3 eV on average, either way."}, "notes": ["If this gap lies between the filled and the empty d levels of Pt, excitations within that shell can absorb light far below it.", "The change that spin–orbit coupling makes to the gap is from HSE06 made self-consistent with it.", "Coordinates of k are in the reciprocal axes of the conventional cell."], "structure": {"cell": {"a": 5.812, "c": 14.551}, "sites": [["Ca", "3a", 0, 0, 0], ["Bi", "3a", 0, 0, 0.2181], ["Bi", "3a", 0, 0, 0.7251], ["Pt", "3a", 0, 0, 0.5145], ["O", "9b", 0.0073, 0.412, 0.7774], ["O", "9b", 0.0473, 0.7636, 0.6014]], "relaxed_in": "r²SCAN", "starting_structure": "a calculated one from the Alexandria database"}, "values": {"band_gap_eV": 2.72, "gap_type": "indirect", "valence_top_at": "zone-boundary point k = (0, 0, 1.5)", "conduction_bottom_at": "zone-boundary point k = (0, 0.5, 1)", "least_direct_gap_eV": 2.82, "least_direct_gap_at": "zone-boundary point k = (0, 0.5, 1)", "band_gap_with_spin_orbit_eV": 2.49, "least_direct_gap_with_spin_orbit_eV": 2.55}, "ground_state": {"method": "r²SCAN", "program": "dft", "energy_above_hull_meV_per_atom": 60, "band_gap_eV": 1.8, "band_gap_with_spin_orbit_eV": 1.61, "magnetic_order": "none"}, "run_times": {"this_property": ["HSE06 single point with band energies, 2 runs (10 atoms): 15 s (3×3×3 k-mesh, bands at 4 k-points) and 23 s (4×4×4 k-mesh, bands at 1 k-point) on 16 vCPUs (AMD EPYC).", "HSE06+SOC single point with band energies (10 atoms, 3×3×3 k-mesh, bands at 4 k-points): 91 s on 16 vCPUs (AMD EPYC).", "Together these used 34 vCPU-minutes."]}}